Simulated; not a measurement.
{"formula": "TaNbPd", "space_group": "I4mm", "property": "electric field gradients and quadrupole couplings", "method": {"name": "r²SCAN", "program": "our DFT code", "known_error": "In our tests on 74 crystals, 83 quadrupole couplings of various elements lay typically 10% from the measured ones, and within 25% four times in five, though small ones can be far off."}, "notes": ["The gradients are for atoms at rest. Vzz is the tensor's principal value of largest size. A coupling is the size of eQVzz/h, for the isotope's tabulated quadrupole moment Q (Stone, IAEA, INDC(NDS)-0833, 2021).", "Spin–orbit coupling is left out, which can move the gradients at and beside Ta. In our tests it moved some heavy elements' by next to nothing, and Bi's in Bi₂Se₃ by over half.", "The gradient at Pd is what is left of large parts that cancel. In our repeats of gradients over 0.3 × 10²¹ V/m² that passed our other checks, our DFT code's and VASP's sizes differed by over a quarter at 3 of 36 sites of Pd and 12 of 55 of Pt."], "caution": "Some of these results are doubtful; see the notes after them.", "values": {"sites": {"Ta": {"Vzz_1e21_V_per_m2": -6.72, "asymmetry": 0.0, "isotope": "181Ta", "quadrupole_coupling_size_MHz": 515, "highest_NQR_line_MHz": 110}, "Nb": {"Vzz_1e21_V_per_m2": -4.39, "asymmetry": 0.0, "Vzz_axis": "along c", "isotope": "93Nb", "quadrupole_coupling_size_MHz": 34.0, "highest_NQR_line_MHz": 5.66}, "Pd": {"Vzz_1e21_V_per_m2": -1.45, "asymmetry": 0.0, "isotope": "105Pd", "quadrupole_coupling_size_MHz": 23.1, "highest_NQR_line_MHz": 6.94}}}, "structure": {"cell": {"a": 2.804, "c": 12.807}, "sites": [["Ta", "2a", 0, 0, 0], ["Nb", "2a", 0, 0, 0.3228], ["Pd", "2a", 0, 0, 0.659]], "relaxed_in": "r²SCAN", "starting_structure": "a calculated one from the Alexandria database"}, "ground_state": {"method": "r²SCAN", "program": "our DFT code", "energy_above_hull_meV_per_atom": 43, "magnetic_order": "none"}, "notes_on_the_results": {"notes": ["By Löwdin's projections, Nb's d orbitals hold 4.32 electrons, and dxy + dx²−y² − (dxz + dyz)/2 − dz² is +0.10, with z along the axis of Vzz. These counts move charge from anions to cations, so they compare only between sites with like neighbours, and to about 0.03 electron. A positive imbalance makes Vzz more positive, but uneven p orbitals, which aren't counted, often outweigh it.", "At Ta and Pd, a coarser mesh of k-points may change the gradient by up to a quarter, or by 0.04 × 10²¹ V/m² where it is small.", "The remaining notes are on the crystal's structure and ground state.", "The crystal lies 43 meV per atom above another structure of this formula, one from Alexandria in space group P4/nmm."]}, "run_times": {"this_property": ["Our DFT code, r²SCAN single point with electric field gradients (3 atoms, 21,600 k-points): 9 s on 16 vCPUs (AMD EPYC).", "Our DFT code, r²SCAN single point with electric field gradients (3 atoms, 8,575 k-points): 38 s on 4 vCPUs (Intel Xeon).", "Our DFT code, r²SCAN single point (3 atoms, 4,608 k-points): 31 s on 4 vCPUs (Intel Xeon).", "Together these used 7.0 vCPU-minutes."]}}